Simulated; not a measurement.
{"formula": "La2RuOsP2O2", "space_group": "P-4m2", "property": "band gap", "method": {"name": "HSE06, without phonons or spin–orbit coupling, but for the values that name the coupling", "program": "dft", "known_error": "In our tests HSE06 closed several narrow gaps, of up to 0.3 eV, and an optical one of 0.75 eV. A zero can also be false where the real crystal has a lower symmetry."}, "notes": ["The calculation keeps the crystal's symmetry, so it could miss a gap that needs orbitals or charges to order, or atoms to pair."], "structure": {"cell": {"a": 4.05, "c": 8.517}, "sites": [["La", "2g", 0, 0.5, 0.3555], ["Ru", "1a", 0, 0, 0], ["Os", "1b", 0.5, 0.5, 0], ["P", "2g", 0, 0.5, 0.864], ["O", "1c", 0.5, 0.5, 0.5], ["O", "1d", 0, 0, 0.5]], "relaxed_in": "r²SCAN", "starting_structure": "a calculated one from the Open Quantum Materials Database"}, "values": {"band_gap_eV": 0.0, "band_gap_with_spin_orbit_eV": 0.0}, "ground_state": {"method": "r²SCAN", "program": "dft", "energy_above_hull_meV_per_atom": 0, "band_gap_eV": 0.0, "band_gap_with_spin_orbit_eV": 0.0, "magnetic_order": "none"}, "notes_on_the_results": {"notes": ["When HSE06 is made self-consistent with spin–orbit coupling, there is still no gap."]}, "run_times": {"this_property": ["HSE06 single point with band energies (8 atoms, 128 k-points, bands at 2 k-points): 21 s on 16 vCPUs (AMD EPYC).", "HSE06 single point (8 atoms, 128 k-points): 19 s on 16 vCPUs (AMD EPYC).", "r²SCAN+SOC single point with band energies (8 atoms, 192 k-points, with a search for the band edges over many further k-points): 12 s on 16 vCPUs (AMD EPYC).", "HSE06+SOC single point with band energies (8 atoms, 128 k-points, bands at 2 k-points): 4.3 min on 16 vCPUs (AMD EPYC).", "Together these used 83 vCPU-minutes."]}}